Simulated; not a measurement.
{"formula": "Ta3W4", "space_group": "I4/mmm", "property": "electric field gradients and quadrupole couplings", "method": {"name": "r²SCAN", "program": "dft", "known_error": "In our tests on 74 crystals, 83 quadrupole couplings of various elements lay typically 10% from the measured ones, and within 25% four times in five, though small ones can be far off."}, "notes": ["The gradients are for atoms at rest. Vzz is the tensor's principal value of largest size. A coupling is the size of eQVzz/h, for the isotope's tabulated quadrupole moment Q (Stone, IAEA, INDC(NDS)-0833, 2021). A site's number counts its element's sites in the structure's order.", "Spin–orbit coupling is left out, which can move the gradients at and beside Ta and W. In our tests it moved some heavy elements' by next to nothing, and Bi's in Bi₂Se₃ by over half.", "We haven't compared a gradient at W1 and W2 with measurement, so the known error doesn't cover it."], "caution": "Some of these results are doubtful; see the notes after them.", "values": {"sites": {"Ta1": {"Vzz_1e21_V_per_m2": 1.87, "asymmetry": 0.0, "Vzz_axis": "along c", "isotope": "181Ta", "quadrupole_coupling_size_MHz": 144, "highest_NQR_line_MHz": 30.8}, "Ta2": {"Vzz_1e21_V_per_m2": 5.21, "asymmetry": 0.0, "Vzz_axis": "along c", "isotope": "181Ta", "quadrupole_coupling_size_MHz": 399, "highest_NQR_line_MHz": 85.6}, "W1": {"Vzz_1e21_V_per_m2": -2.9, "asymmetry": 0.0}, "W2": {"Vzz_1e21_V_per_m2": -0.78, "asymmetry": 0.0}}}, "structure": {"cell": {"a": 3.203, "c": 22.752}, "sites": [["Ta", "2a", 0, 0, 0], ["Ta", "4e", 0, 0, 0.2879], ["W", "4e", 0, 0, 0.1399], ["W", "4e", 0, 0, 0.4277]], "relaxed_in": "r²SCAN", "starting_structure": "a calculated one from the Alexandria database"}, "ground_state": {"method": "r²SCAN", "program": "dft", "energy_above_hull_meV_per_atom": 17, "magnetic_order": "none"}, "notes_on_the_results": {"notes": ["At Ta1, a coarser mesh of k-points changes the gradient by 16%.", "At Ta2, a coarser mesh of k-points changes the gradient by 5%.", "By Löwdin's projections, Ta1's d orbitals hold 4.09 electrons, and dxy + dx²−y² − (dxz + dyz)/2 − dz² is 0.00, with z along the axis of Vzz; Ta2's d orbitals hold 4.13 electrons, and dxy + dx²−y² − (dxz + dyz)/2 − dz² is 0.00, with z along the axis of Vzz. These counts move charge from anions to cations, so they compare only between sites with like neighbours, and to about 0.03 electron. A positive imbalance makes Vzz more positive, but uneven p orbitals, which aren't counted, often outweigh it.", "At W1 and W2, a coarser mesh of k-points may change the gradient by up to a quarter, or by 0.04 × 10²¹ V/m² where it is small."]}, "run_times": {"this_property": ["r²SCAN single point with electric field gradients (7 atoms, 3,125 k-points): 9 s on 16 vCPUs (AMD EPYC).", "r²SCAN single point with electric field gradients (7 atoms, 1,600 k-points): 17 s on 4 vCPUs (AMD EPYC).", "r²SCAN single point (7 atoms, 675 k-points): 13 s on 4 vCPUs (AMD EPYC).", "Together these used 4.4 vCPU-minutes."]}}